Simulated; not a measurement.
{"material": "amorphous Ca₀.₅P₀.₅O₁.₅N₀.₁₇ on Ge", "family": "amorphous insulators on silicon, germanium and other cubic channels", "design": {"channel": "Ge", "host": "Ca", "guest": "P", "share": 0.5, "nitrogen": 0.1}, "what": "one periodic stack of amorphous Ca₀.₅P₀.₅O₁.₅N₀.₁₇ and Ge(001), with two interfaces", "formula": "Ca26Ge88N10O92P26", "method": "A stack is periodic, with two abrupt interfaces on Ge(001), and has no native oxide, interlayer, hydrogen or fixed charge. The insulator has just enough extra anions to take the electrons of the faces' cut bonds. The insulator was melted and quenched between the faces by the learned potential PET-MAD, with every mass set to 25 u, under restraints that keep the channel whole, its back bonds free of anions, the anions apart and the film unpolarised. Then r²SCAN relaxed it for up to about eight steps at one k-point, with the channel's inner planes held, and lined up the two sides by the potentials at their atoms. The insulator's edges are medians over 6 cells of the glass alone, which PET-MAD quenched and r²SCAN relaxed. They are from PBE0 with 1/ε∞ of exact exchange, in one snapshot of PET-MAD's zero-point and 300 K vibrations. The channel's edges are HSE06's at r²SCAN's lattice, with the valence edge raised as spin–orbit coupling raises r²SCAN's. The code is our DFT code, but for the channel's lattice and spin–orbit shift and the glass's ε∞, which are VASP's.", "check_against_measurements": {"summary": "This method failed its check, against internal photoemission from one group on 12 channels and photoemission from seven groups on silicon. Between channels, a change in the insulator's conduction edge over the channel's valence edge was 0.68 eV off (root mean square), where 0.5 was allowed and predicting no change gives 0.70. A change of insulator was 0.69 eV off for electrons, against 0.64, and 0.87 for holes, against 0.92. Without silica, both were about twice as far off as predicting no change. Against internal photoemission, the conduction edges of insulators other than silica lay 0.5 eV too low on silicon, on average, and 0.5 eV too high on germanium. Barriers for holes were 0.7 eV too high on average, and Al₂O₃'s and HfO₂'s on silicon 0.9 to 2.3 eV too high. Nine of the alloy channels weren't compared, SiGe among them. The channel's gap, which the barrier for electrons subtracts, is unchecked, as are the density, the permittivity and the bonds.", "properties": {}}, "caveats": ["The potential feels no long-range field, and it sets where the ions near the interface end up, and so the interface's dipole. Melting eight pairs again in r²SCAN moved their mean barriers by up to 0.7 eV, and the standard errors leave that out.", "A stack has a gap if r²SCAN gives it over 0.3 eV at its one k-point. The others are averaged in, and the mean is unsound if they are the majority.", "By our own rule, a cell is partly crystallised if its cations' strongest Bragg peak is over half a perfect crystal's. Glassy ones have 0.15 to 0.4 of it, and some lie between.", "The hybrid's gaps of these glasses can miss those of real films by about 2 eV either way. Silica's is 9.9 eV against a measured 8.9 (Afanas'ev and Stesmans, 2000)."], "this_stack": {"electron_barrier_ev": 3.169, "hole_barrier_ev": 3.877, "r2scan_gap_at_one_k_point_ev": 0.569}, "mean_of_all_stacks": {"electron_barrier_ev": 4.01, "hole_barrier_ev": 3.037, "percent_with_a_gap": 50.0}, "partly_crystallised": false, "strongest_bragg_peak_of_the_cations": 0.177, "mean_atom_of_the_channel_faces": {"bonds_to_insulator_anions": 1.812, "bonds_to_insulator_cations": 0.0, "bonds_along_the_face": 0.0, "share_with_under_four_bonds": 0.188}, "largest_force_left_ev_angstrom": 0.645, "quench_ps": 14.1, "structure_from_learned_potential": {"lattice_angstrom": [[11.361, 0.0, 0.0], [0.0, 11.361, 0.0], [0.0, 0.0, 34.815]], "sites_fractional": [["Ge", 0.0061, 0.98, 0.4022], ["Ge", 0.2769, 0.2738, 0.4056], ["Ge", 0.9792, 0.5013, 0.4002], ["Ge", 0.2772, 0.7547, 0.4064], ["Ge", 0.4798, 0.9804, 0.4253], ["Ge", 0.781, 0.2905, 0.4078], ["Ge", 0.4908, 0.4785, 0.4256], ["Ge", 0.7669, 0.7833, 0.4035], ["Ge", 0.1358, 0.3878, 0.3669], ["Ge", 0.3828, 0.1111, 0.3711], ["Ge", 0.1342, 0.8603, 0.3633], ["Ge", 0.3941, 0.6069, 0.3712], ["Ge", 0.6138, 0.3821, 0.3714], ["Ge", 0.8815, 0.1324, 0.37], ["Ge", 0.6127, 0.8958, 0.3696], ["Ge", 0.8587, 0.6299, 0.3623], ["Ge", 0.0074, 0.2543, 0.3279], ["Ge", 0.252, 0.0017, 0.3266], ["Ge", 0.9973, 0.746, 0.3248], ["Ge", 0.2574, 0.5092, 0.3261], ["Ge", 0.4996, 0.2457, 0.3288], ["Ge", 0.7518, 0.0049, 0.3281], ["Ge", 0.5041, 0.7494, 0.3289], ["Ge", 0.7388, 0.4942, 0.3259], ["Ge", 0.125, 0.125, 0.2855], ["Ge", 0.375, 0.375, 0.2855], ["Ge", 0.125, 0.625, 0.2855], ["Ge", 0.375, 0.875, 0.2855], ["Ge", 0.625, 0.125, 0.2855], ["Ge", 0.875, 0.375, 0.2855], ["Ge", 0.625, 0.625, 0.2855], ["Ge", 0.875, 0.875, 0.2855], ["Ge", 0.0, 0.0, 0.2447], ["Ge", 0.25, 0.25, 0.2447], ["Ge", 0.0, 0.5, 0.2447], ["Ge", 0.25, 0.75, 0.2447], ["Ge", 0.5, 0.0, 0.2447], ["Ge", 0.75, 0.25, 0.2447], ["Ge", 0.5, 0.5, 0.2447], ["Ge", 0.75, 0.75, 0.2447], ["Ge", 0.125, 0.375, 0.2039], ["Ge", 0.375, 0.125, 0.2039], ["Ge", 0.125, 0.875, 0.2039], ["Ge", 0.375, 0.625, 0.2039], ["Ge", 0.625, 0.375, 0.2039], ["Ge", 0.875, 0.125, 0.2039], ["Ge", 0.625, 0.875, 0.2039], ["Ge", 0.875, 0.625, 0.2039], ["Ge", 0.0, 0.25, 0.1632], ["Ge", 0.25, 0.0, 0.1632], ["Ge", 0.0, 0.75, 0.1632], ["Ge", 0.25, 0.5, 0.1632], ["Ge", 0.5, 0.25, 0.1632], ["Ge", 0.75, 0.0, 0.1632], ["Ge", 0.5, 0.75, 0.1632], ["Ge", 0.75, 0.5, 0.1632], ["Ge", 0.125, 0.125, 0.1224], ["Ge", 0.375, 0.375, 0.1224], ["Ge", 0.125, 0.625, 0.1224], ["Ge", 0.375, 0.875, 0.1224], ["Ge", 0.625, 0.125, 0.1224], ["Ge", 0.875, 0.375, 0.1224], ["Ge", 0.625, 0.625, 0.1224], ["Ge", 0.875, 0.875, 0.1224], ["Ge", 0.0037, 0.9971, 0.0837], ["Ge", 0.2577, 0.2492, 0.0812], ["Ge", 0.9969, 0.5084, 0.0805], ["Ge", 0.2523, 0.7483, 0.0802], ["Ge", 0.5021, 0.9985, 0.0809], ["Ge", 0.749, 0.2534, 0.082], ["Ge", 0.51, 0.4898, 0.081], ["Ge", 0.7513, 0.75, 0.0814], ["Ge", 0.1313, 0.3838, 0.0442], ["Ge", 0.3948, 0.1326, 0.0393], ["Ge", 0.1256, 0.88, 0.0409], ["Ge", 0.3929, 0.625, 0.0433], ["Ge", 0.645, 0.3784, 0.0359], ["Ge", 0.879, 0.1256, 0.0464], ["Ge", 0.6312, 0.8767, 0.0405], ["Ge", 0.8651, 0.6255, 0.0371], ["Ge", 0.0201, 0.2376, 0.0096], ["Ge", 0.2391, 0.0299, 0.0051], ["Ge", 0.9637, 0.7956, 0.0018], ["Ge", 0.2671, 0.4998, 0.0044], ["Ge", 0.5495, 0.2217, 0.9936], ["Ge", 0.7605, 0.0075, 0.0037], ["Ge", 0.5293, 0.7302, 0.0012], ["Ge", 0.7527, 0.5091, 0.9875], ["O", 0.3312, 0.4155, 0.5207], ["Ca", 0.1962, 0.2436, 0.7531], ["O", 0.7356, 0.2377, 0.4544], ["Ca", 0.0312, 0.6879, 0.7598], ["Ca", 0.6964, 0.4974, 0.5528], ["O", 0.5202, 0.7276, 0.7118], ["O", 0.564, 0.579, 0.7628], ["Ca", 0.8062, 0.428, 0.6983], ["P", 0.226, 0.9336, 0.777], ["O", 0.8438, 0.7812, 0.4951], ["O", 0.0045, 0.6156, 0.4375], ["O", 0.2036, 0.6258, 0.7258], ["O", 0.0127, 0.4237, 0.8241], ["O", 0.1304, 0.014, 0.4389], ["O", 0.2602, 0.9882, 0.819], ["Ca", 0.2319, 0.1879, 0.9321], ["O", 0.2128, 0.681, 0.4508], ["P", 0.1876, 0.1105, 0.4644], ["N", 0.3185, 0.2777, 0.8021], ["O", 0.4932, 0.4801, 0.9235], ["O", 0.3288, 0.4013, 0.9686], ["O", 0.0167, 0.6727, 0.8649], ["Ca", 0.4751, 0.368, 0.6946], ["P", 0.61, 0.6333, 0.7252], ["Ca", 0.9807, 0.9192, 0.9125], ["P", 0.3515, 0.9325, 0.6267], ["O", 0.8948, 0.4345, 0.7606], ["O", 0.8429, 0.2788, 0.9052], ["O", 0.3712, 0.8607, 0.4263], ["N", 0.9913, 0.8604, 0.6328], ["Ca", 0.4336, 0.2539, 0.5034], ["P", 0.1153, 0.6447, 0.9459], ["O", 0.1562, 0.4046, 0.5686], ["N", 0.9247, 0.2239, 0.5002], ["O", 0.7958, 0.3151, 0.6395], ["O", 0.632, 0.2284, 0.8422], ["O", 0.7045, 0.178, 0.5205], ["O", 0.6916, 0.7263, 0.4466], ["O", 0.3555, 0.8081, 0.6402], ["P", 0.9402, 0.3596, 0.7936], ["O", 0.5226, 0.7779, 0.8074], ["O", 0.0004, 0.2765, 0.6104], ["N", 0.921, 0.993, 0.4867], ["Ca", 0.444, 0.1298, 0.8108], ["O", 0.1685, 0.9114, 0.8807], ["Ca", 0.7469, 0.9962, 0.541], ["P", 0.7384, 0.8549, 0.892], ["O", 0.645, 0.8698, 0.5022], ["O", 0.5601, 0.1199, 0.7528], ["Ca", 0.6671, 0.17, 0.9075], ["O", 0.3458, 0.9168, 0.7583], ["O", 0.6385, 0.4482, 0.8288], ["Ca", 0.2149, 0.7098, 0.8512], ["O", 0.0023, 0.247, 0.7813], ["O", 0.1393, 0.151, 0.9913], ["P", 0.9273, 0.8645, 0.4715], ["O", 0.1455, 0.0223, 0.7581], ["O", 0.7822, 0.3877, 0.5068], ["P", 0.6835, 0.3275, 0.8187], ["P", 0.906, 0.3684, 0.6203], ["Ca", 0.198, 0.3271, 0.8496], ["N", 0.9175, 0.8493, 0.7408], ["O", 0.3619, 0.476, 0.7378], ["O", 0.9813, 0.1083, 0.9249], ["O", 0.3552, 0.409, 0.5945], ["O", 0.8794, 0.9179, 0.9805], ["O", 0.1649, 0.4092, 0.7106], ["P", 0.6071, 0.9369, 0.6284], ["O", 0.6255, 0.7953, 0.8688], ["O", 0.0385, 0.7606, 0.955], ["O", 0.5437, 0.3888, 0.6335], ["Ca", 0.936, 0.4692, 0.886], ["O", 0.4067, 0.7902, 0.869], ["O", 0.314, 0.0977, 0.4752], ["Ca", 0.514, 0.9415, 0.7217], ["O", 0.049, 0.7972, 0.4778], ["P", 0.6657, 0.1981, 0.7452], ["P", 0.7853, 0.2571, 0.4967], ["P", 0.8929, 0.7042, 0.8516], ["O", 0.5111, 0.9735, 0.8453], ["Ca", 0.6874, 0.6414, 0.8092], ["Ca", 0.3655, 0.694, 0.7665], ["P", 0.1646, 0.0172, 0.8529], ["O", 0.9584, 0.4516, 0.6515], ["O", 0.6449, 0.3109, 0.7748], ["O", 0.6804, 0.65, 0.5143], ["Ca", 0.1364, 0.128, 0.5894], ["O", 0.2222, 0.1941, 0.6459], ["O", 0.8222, 0.3194, 0.8193], ["P", 0.5078, 0.8418, 0.8454], ["O", 0.1727, 0.8125, 0.7865], ["Ca", 0.3272, 0.8482, 0.9255], ["P", 0.975, 0.0979, 0.5116], ["P", 0.3325, 0.1539, 0.6674], ["P", 0.9586, 0.2393, 0.9239], ["O", 0.0386, 0.544, 0.9351], ["Ca", 0.156, 0.393, 0.6422], ["O", 0.5475, 0.3504, 0.5617], ["O", 0.2609, 0.9733, 0.599], ["N", 0.8975, 0.8667, 0.426], ["O", 0.8885, 0.3959, 0.4236], ["O", 0.1673, 0.2309, 0.4443], ["O", 0.74, 0.782, 0.9281], ["P", 0.0905, 0.6616, 0.4687], ["O", 0.6103, 0.9993, 0.6673], ["N", 0.8529, 0.8347, 0.8655], ["O", 0.7852, 0.1486, 0.7527], ["O", 0.2176, 0.1261, 0.8712], ["O", 0.4734, 0.7684, 0.9566], ["O", 0.6205, 0.806, 0.6289], ["O", 0.3355, 0.3378, 0.9008], ["N", 0.745, 0.6805, 0.7325], ["P", 0.2789, 0.3652, 0.5569], ["O", 0.0442, 0.0302, 0.8355], ["O", 0.0827, 0.5883, 0.5039], ["O", 0.3874, 0.3473, 0.434], ["O", 0.2098, 0.683, 0.9178], ["Ca", 0.4852, 0.66, 0.6461], ["O", 0.8711, 0.4375, 0.5833], ["O", 0.6893, 0.8975, 0.7483], ["P", 0.7881, 0.8142, 0.7391], ["N", 0.4951, 0.257, 0.9455], ["O", 0.3399, 0.0107, 0.6661], ["O", 0.6871, 0.0082, 0.6015], ["N", 0.0231, 0.9494, 0.6271], ["O", 0.2808, 0.0057, 0.9576], ["O", 0.7223, 0.9851, 0.898], ["O", 0.4774, 0.9685, 0.61], ["O", 0.3118, 0.5152, 0.6704], ["O", 0.9498, 0.2886, 0.9666], ["P", 0.4202, 0.3738, 0.9332], ["Ca", 0.9443, 0.039, 0.7763], ["O", 0.8859, 0.6965, 0.8074], ["Ca", 0.6405, 0.1944, 0.6389], ["O", 0.0625, 0.3038, 0.9046], ["O", 0.2904, 0.2306, 0.5557], ["O", 0.9647, 0.0653, 0.5536], ["O", 0.6666, 0.1118, 0.9764], ["O", 0.4448, 0.1994, 0.6497], ["Ca", 0.5935, 0.6469, 0.92], ["Ca", 0.9918, 0.4178, 0.53], ["O", 0.8026, 0.6104, 0.8665], ["O", 0.3317, 0.1884, 0.7093], ["O", 0.1766, 0.6203, 0.9855], ["O", 0.6181, 0.5361, 0.6941], ["Ca", 0.4244, 0.4453, 0.8002], ["O", 0.631, 0.6192, 0.9847], ["O", 0.6558, 0.2651, 0.7066], ["P", 0.4965, 0.4245, 0.5944], ["P", 0.2566, 0.5093, 0.7116], ["P", 0.7007, 0.7558, 0.4903], ["O", 0.3054, 0.5872, 0.8153], ["O", 0.1148, 0.1094, 0.5038], ["O", 0.5252, 0.5548, 0.5886]]}, "structure_after_r2scan": {"lattice_angstrom": [[11.361, 0.0, 0.0], [0.0, 11.361, 0.0], [0.0, 0.0, 34.815]], "sites_fractional": [["Ge", 0.9995, 0.9766, 0.4017], ["Ge", 0.2702, 0.2684, 0.4047], ["Ge", 0.9772, 0.4958, 0.398], ["Ge", 0.2796, 0.7538, 0.4061], ["Ge", 0.4777, 0.9801, 0.4247], ["Ge", 0.7795, 0.2907, 0.4041], ["Ge", 0.4846, 0.4723, 0.4246], ["Ge", 0.7686, 0.7815, 0.4023], ["Ge", 0.1351, 0.3862, 0.3659], ["Ge", 0.3806, 0.1098, 0.3714], ["Ge", 0.1334, 0.8597, 0.3643], ["Ge", 0.3945, 0.6077, 0.371], ["Ge", 0.6136, 0.3835, 0.37], ["Ge", 0.8807, 0.1309, 0.3689], ["Ge", 0.6144, 0.8958, 0.3701], ["Ge", 0.8595, 0.6287, 0.3614], ["Ge", 0.0068, 0.2529, 0.327], ["Ge", 0.2516, 0.0013, 0.3265], ["Ge", 0.9985, 0.7464, 0.3244], ["Ge", 0.2586, 0.5099, 0.3257], ["Ge", 0.4983, 0.2456, 0.3285], ["Ge", 0.7506, 0.0034, 0.3273], ["Ge", 0.5057, 0.7505, 0.3286], ["Ge", 0.7383, 0.4939, 0.3247], ["Ge", 0.125, 0.125, 0.2855], ["Ge", 0.375, 0.375, 0.2855], ["Ge", 0.125, 0.625, 0.2855], ["Ge", 0.375, 0.875, 0.2855], ["Ge", 0.625, 0.125, 0.2855], ["Ge", 0.875, 0.375, 0.2855], ["Ge", 0.625, 0.625, 0.2855], ["Ge", 0.875, 0.875, 0.2855], ["Ge", 0.0, 0.0, 0.2447], ["Ge", 0.25, 0.25, 0.2447], ["Ge", 0.0, 0.5, 0.2447], ["Ge", 0.25, 0.75, 0.2447], ["Ge", 0.5, 0.0, 0.2447], ["Ge", 0.75, 0.25, 0.2447], ["Ge", 0.5, 0.5, 0.2447], ["Ge", 0.75, 0.75, 0.2447], ["Ge", 0.125, 0.375, 0.2039], ["Ge", 0.375, 0.125, 0.2039], ["Ge", 0.125, 0.875, 0.2039], ["Ge", 0.375, 0.625, 0.2039], ["Ge", 0.625, 0.375, 0.2039], ["Ge", 0.875, 0.125, 0.2039], ["Ge", 0.625, 0.875, 0.2039], ["Ge", 0.875, 0.625, 0.2039], ["Ge", 0.0, 0.25, 0.1632], ["Ge", 0.25, 0.0, 0.1632], ["Ge", 0.0, 0.75, 0.1632], ["Ge", 0.25, 0.5, 0.1632], ["Ge", 0.5, 0.25, 0.1632], ["Ge", 0.75, 0.0, 0.1632], ["Ge", 0.5, 0.75, 0.1632], ["Ge", 0.75, 0.5, 0.1632], ["Ge", 0.125, 0.125, 0.1224], ["Ge", 0.375, 0.375, 0.1224], ["Ge", 0.125, 0.625, 0.1224], ["Ge", 0.375, 0.875, 0.1224], ["Ge", 0.625, 0.125, 0.1224], ["Ge", 0.875, 0.375, 0.1224], ["Ge", 0.625, 0.625, 0.1224], ["Ge", 0.875, 0.875, 0.1224], ["Ge", 0.0019, 0.9978, 0.0835], ["Ge", 0.2559, 0.2494, 0.0809], ["Ge", 0.9937, 0.5106, 0.0807], ["Ge", 0.2481, 0.7492, 0.0805], ["Ge", 0.4985, 0.0005, 0.081], ["Ge", 0.747, 0.2544, 0.082], ["Ge", 0.5068, 0.4898, 0.0807], ["Ge", 0.7495, 0.7501, 0.0813], ["Ge", 0.1242, 0.3819, 0.0443], ["Ge", 0.3887, 0.1299, 0.0374], ["Ge", 0.1196, 0.8776, 0.0398], ["Ge", 0.3806, 0.6195, 0.0431], ["Ge", 0.6421, 0.3792, 0.0357], ["Ge", 0.873, 0.1232, 0.0459], ["Ge", 0.623, 0.8737, 0.0407], ["Ge", 0.8561, 0.6208, 0.0365], ["Ge", 0.0117, 0.2379, 0.0096], ["Ge", 0.2291, 0.028, 0.0038], ["Ge", 0.955, 0.7921, 0.002], ["Ge", 0.256, 0.4933, 0.0033], ["Ge", 0.5467, 0.2214, 0.9931], ["Ge", 0.7528, 0.0037, 0.0039], ["Ge", 0.5139, 0.7287, 0.0025], ["Ge", 0.7362, 0.515, 0.9854], ["O", 0.3093, 0.3884, 0.5157], ["Ca", 0.1804, 0.2383, 0.75], ["O", 0.714, 0.2394, 0.4486], ["Ca", 0.0085, 0.6796, 0.7586], ["Ca", 0.6793, 0.482, 0.5493], ["O", 0.4991, 0.7198, 0.7058], ["O", 0.5403, 0.5817, 0.7597], ["Ca", 0.7815, 0.4311, 0.695], ["P", 0.2048, 0.9263, 0.7716], ["O", 0.8507, 0.7486, 0.4901], ["O", 0.0131, 0.6132, 0.4331], ["O", 0.1766, 0.6192, 0.7235], ["O", 0.9975, 0.4045, 0.8192], ["O", 0.1108, 0.0124, 0.4405], ["O", 0.2413, 0.9846, 0.813], ["Ca", 0.2024, 0.1774, 0.9291], ["O", 0.2208, 0.6718, 0.45], ["P", 0.1733, 0.1089, 0.4641], ["N", 0.3041, 0.2712, 0.7988], ["O", 0.4642, 0.4787, 0.9225], ["O", 0.3175, 0.3869, 0.9699], ["O", 0.0061, 0.6532, 0.852], ["Ca", 0.4502, 0.3589, 0.6908], ["P", 0.5863, 0.6256, 0.7207], ["Ca", 0.9742, 0.9214, 0.9133], ["P", 0.3112, 0.9247, 0.6254], ["O", 0.8749, 0.4309, 0.7574], ["O", 0.83, 0.2768, 0.9051], ["O", 0.3688, 0.8614, 0.4273], ["N", 0.9544, 0.8632, 0.639], ["Ca", 0.4296, 0.2333, 0.5022], ["P", 0.1012, 0.6425, 0.9431], ["O", 0.1341, 0.3648, 0.5633], ["N", 0.9033, 0.2011, 0.4901], ["O", 0.7659, 0.3202, 0.6346], ["O", 0.6157, 0.2203, 0.839], ["O", 0.6819, 0.1655, 0.5136], ["O", 0.6897, 0.7158, 0.4435], ["O", 0.3187, 0.8015, 0.6399], ["P", 0.9213, 0.3479, 0.7882], ["O", 0.4893, 0.7821, 0.8048], ["O", 0.9765, 0.2721, 0.6136], ["N", 0.9197, 0.961, 0.4967], ["Ca", 0.4251, 0.1222, 0.8084], ["O", 0.1552, 0.9044, 0.8748], ["Ca", 0.7357, 0.9921, 0.5397], ["P", 0.7287, 0.8517, 0.8883], ["O", 0.6607, 0.856, 0.5003], ["O", 0.5392, 0.1053, 0.75], ["Ca", 0.6579, 0.1652, 0.9055], ["O", 0.3225, 0.9067, 0.7522], ["O", 0.6228, 0.4387, 0.823], ["Ca", 0.201, 0.7021, 0.8481], ["O", 0.9789, 0.2367, 0.7729], ["O", 0.1306, 0.1512, 0.9917], ["P", 0.9307, 0.8472, 0.4721], ["O", 0.1239, 0.0138, 0.7524], ["O", 0.7703, 0.3713, 0.5042], ["P", 0.6656, 0.3166, 0.814], ["P", 0.8821, 0.3673, 0.6176], ["Ca", 0.1907, 0.3217, 0.8469], ["N", 0.8986, 0.8366, 0.7338], ["O", 0.3409, 0.4757, 0.7326], ["O", 0.9749, 0.1116, 0.9252], ["O", 0.3312, 0.4006, 0.589], ["O", 0.868, 0.912, 0.9798], ["O", 0.1442, 0.4029, 0.7069], ["P", 0.5653, 0.9314, 0.6221], ["O", 0.6329, 0.8024, 0.8556], ["O", 0.0284, 0.7586, 0.9547], ["O", 0.5142, 0.3851, 0.6304], ["Ca", 0.9242, 0.4624, 0.8801], ["O", 0.4224, 0.7655, 0.8738], ["O", 0.2991, 0.0905, 0.4743], ["Ca", 0.4922, 0.9313, 0.7176], ["O", 0.0553, 0.7848, 0.4764], ["P", 0.643, 0.1845, 0.7406], ["P", 0.7662, 0.2436, 0.4905], ["P", 0.8796, 0.6969, 0.8471], ["O", 0.4786, 0.9663, 0.8489], ["Ca", 0.6652, 0.6368, 0.8068], ["Ca", 0.3427, 0.688, 0.7624], ["P", 0.1459, 0.0108, 0.8471], ["O", 0.9292, 0.4566, 0.6479], ["O", 0.6251, 0.297, 0.7705], ["O", 0.6766, 0.6338, 0.5105], ["Ca", 0.1122, 0.1313, 0.5878], ["O", 0.1977, 0.1941, 0.644], ["O", 0.8042, 0.3057, 0.814], ["P", 0.4967, 0.8362, 0.8444], ["O", 0.1517, 0.8066, 0.7829], ["Ca", 0.3135, 0.85, 0.9221], ["P", 0.9604, 0.0894, 0.5104], ["P", 0.3094, 0.1501, 0.6636], ["P", 0.9468, 0.242, 0.9236], ["O", 0.0204, 0.5486, 0.9293], ["Ca", 0.1299, 0.391, 0.6392], ["O", 0.5289, 0.3386, 0.5596], ["O", 0.2154, 0.9623, 0.5992], ["N", 0.8969, 0.8665, 0.4274], ["O", 0.8873, 0.3927, 0.4232], ["O", 0.1571, 0.2286, 0.4435], ["O", 0.6946, 0.7859, 0.9241], ["P", 0.0965, 0.6504, 0.4659], ["O", 0.573, 0.9899, 0.6615], ["N", 0.8555, 0.8164, 0.8712], ["O", 0.7628, 0.1348, 0.747], ["O", 0.195, 0.1194, 0.8667], ["O", 0.4436, 0.7705, 0.9602], ["O", 0.5822, 0.8007, 0.6214], ["O", 0.3228, 0.318, 0.9024], ["N", 0.7248, 0.6673, 0.7261], ["P", 0.2622, 0.3391, 0.5525], ["O", 0.0253, 0.0215, 0.8299], ["O", 0.0837, 0.5709, 0.4995], ["O", 0.3826, 0.3403, 0.432], ["O", 0.1943, 0.6849, 0.9149], ["Ca", 0.4513, 0.6536, 0.6407], ["O", 0.8591, 0.4286, 0.5783], ["O", 0.6692, 0.8826, 0.7419], ["P", 0.7696, 0.8007, 0.7329], ["N", 0.497, 0.2587, 0.9458], ["O", 0.308, 0.0069, 0.6639], ["O", 0.6425, 0.0064, 0.5954], ["N", 0.9815, 0.9542, 0.6336], ["O", 0.2565, 0.0009, 0.9551], ["O", 0.723, 0.984, 0.8919], ["O", 0.4335, 0.9591, 0.6056], ["O", 0.2823, 0.5167, 0.666], ["O", 0.9419, 0.291, 0.9662], ["P", 0.4067, 0.3643, 0.9336], ["Ca", 0.925, 0.0295, 0.7695], ["O", 0.8543, 0.7138, 0.8038], ["Ca", 0.6152, 0.1895, 0.6339], ["O", 0.0484, 0.3064, 0.9031], ["O", 0.2875, 0.2074, 0.5547], ["O", 0.9414, 0.0875, 0.5534], ["O", 0.6625, 0.109, 0.9759], ["O", 0.4199, 0.1892, 0.6436], ["Ca", 0.5485, 0.6536, 0.9186], ["Ca", 0.9753, 0.4052, 0.5226], ["O", 0.7915, 0.5996, 0.8602], ["O", 0.3167, 0.1884, 0.7052], ["O", 0.163, 0.6081, 0.9817], ["O", 0.5912, 0.523, 0.6917], ["Ca", 0.4076, 0.4387, 0.7947], ["O", 0.611, 0.6191, 0.9826], ["O", 0.6288, 0.2511, 0.7022], ["P", 0.4724, 0.4169, 0.5905], ["P", 0.232, 0.5062, 0.7077], ["P", 0.7063, 0.739, 0.4872], ["O", 0.2918, 0.582, 0.8123], ["O", 0.1003, 0.1088, 0.504], ["O", 0.5012, 0.5461, 0.5835]]}, "definitions": "The barrier for holes is the channel's valence edge less the insulator's, and that for electrons is the insulator's conduction edge less the channel's. By our own rule, the glass's valence edge passes over one filled level for every 20 anions, which in oxides usually puts it 0.2 to 0.7 eV under the highest, and with nitrogen can put it further. Its conduction edge passes over up to as many empty levels that are spread over fewer than ten atoms.", "run_times": ["r²SCAN and HSE06 on the channel's crystal in our DFT code (8 atoms): 44 s on 16 vCPUs (Intel Xeon).", "melt, quench and vibrations of the glass with PET-MAD, 6 runs (112 atoms): 1,315 to 1,462 s each on 4 vCPUs (Intel Xeon).", "r²SCAN relaxation of the glass in our DFT code, 6 runs (112 atoms): 296 to 621 s each on 16 vCPUs (AMD EPYC, Intel Xeon).", "levels of the glass in our DFT code, once with HSE06 and twice with dielectric-dependent PBE0, 6 runs (112 atoms): 212 to 486 s each on 16 vCPUs (AMD EPYC).", "melt and quench of the insulator on the channel with PET-MAD, 10 runs (242 atoms): 621 to 2,629 s each on 16 vCPUs (AMD EPYC, Intel Xeon).", "r²SCAN relaxation of the stack in our DFT code, 10 runs (242 atoms): 338 to 1,122 s each on 16 vCPUs (AMD EPYC, Intel Xeon)."]}